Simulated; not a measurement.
{"formula": "BaSr4Ti5O15", "space_group": "P4/mmm", "property": "point defect", "of": {"defect": "O vacancy", "site": ["O", "2h", 0.5, 0.5, 0.2022]}, "method": {"name": "DD-RSH-CAM supercell at one k-point, with the atoms held where r²SCAN left them after a search in PBEsol, and corrected for its size", "program": "VASP 6.6.1, with our DFT code for the band gap and the permittivities, and pydefect 0.10.1 for the correction", "known_error": "Seven anion vacancies' levels were 0.2 eV from measured ones on average."}, "notes": ["The exact exchange is cut off at 7.1 Å, the radius of a sphere of the supercell's volume, but the nearest images lie only 8.8 Å apart. A bond's or an ion's electrons spread over an Å or two, so they partly exchange with their own copies, which lowers the valence band, and can put a level in DD-RSH-CAM too high in the gap by perhaps 0.2 eV.", "The remaining notes are on the crystal's structure and ground state.", "The gap in r²SCAN is typically 20 to 30% too narrow, by our tests."], "caution": "Some of these results are doubtful; see the notes after them.", "values": {"stable_charges": null, "transition_levels": null}, "structure": {"cell": {"a": 3.925, "c": 19.623}, "sites": [["Ba", "1a", 0, 0, 0], ["Sr", "2g", 0, 0, 0.2023], ["Sr", "2g", 0, 0, 0.4007], ["Ti", "1d", 0.5, 0.5, 0.5], ["Ti", "2h", 0.5, 0.5, 0.1033], ["Ti", "2h", 0.5, 0.5, 0.3015], ["O", "1c", 0.5, 0.5, 0], ["O", "2e", 0, 0.5, 0.5], ["O", "2h", 0.5, 0.5, 0.2022], ["O", "2h", 0.5, 0.5, 0.4007], ["O", "4i", 0, 0.5, 0.1046], ["O", "4i", 0, 0.5, 0.3015]], "relaxed_in": "r²SCAN", "starting_structure": "a calculated one from the Materials Project"}, "ground_state": {"method": "r²SCAN", "program": "our DFT code", "energy_above_hull_meV_per_atom": 3, "magnetic_order": "none"}, "notes_on_the_results": {"notes": ["The perfect crystal gains by a distortion that a defect or a carrier set off in another calculation, so it is probably unstable at 0 K, and these numbers are for the undistorted form.", "Charges from +2 to 0 were calculated, in a supercell of 125 atoms whose images lie 8.8 Å apart. There, at one mean-value k-point, away from Γ, VASP relaxed eight defect structures with PBEsol, and then, with r²SCAN, the best at each charge that the defect held. A relaxation stops, often at its first step in the second functional, once it is predicted to gain under 4 meV more in the first or 8 meV in the second, and that gain is counted. One that runs out of steps may have up to 50 meV left. The size correction (after Kumagai and Oba) uses a static permittivity taken as over 200. In our DFT code's perturbation theory with r²SCAN a polar vibration is imaginary, at 126i cm⁻¹, so the crystal has no static permittivity of its own, and that vibration is taken as real and very soft. Of three sites it is on the one that is lowest at a charge of +2, by 0.07 and 0.39 eV in PBEsol. Its other charges were started only there, and on another site its levels may differ. Of the six sites that O has, only three were calculated.", "VASP then ran DD-RSH-CAM on two of the defect's structures and on the perfect cell, with the atoms held. Those are the states that were stable in r²SCAN or might become so, and the hybrid hasn't tested any other charge. The valence-band top is the perfect cell's highest level, moved by r²SCAN's step from its k-point to the true top, and the gap of 4.2 eV is DD-RSH-CAM's by our DFT code. DD-RSH-CAM's share of exact exchange falls from 100% at short range to 18% at long range, which is the inverse of the crystal's electronic permittivity, and is half way between at 0.3 Å. Where a band edge is made of d levels whose shell isn't full, DD-RSH-CAM's gap can be far too wide: by 1 to 3 eV in the monoxides from MnO to NiO (Liu et al., 2020, J. Phys.: Condens. Matter 32, 015502). In our tests it is 0.7 eV too wide in TiO₂, whose shell is empty, and in LiCoO₂, whose cobalt has no moment, it is 6.5 eV where HSE06 gives 4.2.", "Its levels in DD-RSH-CAM aren't settled, since at a charge of +1 a carrier has a wide orbital, which in so small a cell gains up to 0.3 eV too much by exchange with itself.", "Counting from the valence-band top, the study from r²SCAN's energies, in HSE06's gap of 3.3 eV, has (+2/+1) shallow, under 0.01 eV from the conduction-band bottom by a hydrogen-like model; (+1/0) shallow, under 0.01 eV from the conduction-band bottom by a hydrogen-like model.", "These further numbers aren't settled. By DD-RSH-CAM's own states, at +2 and +1, (+2/+1) lies 0.09 eV below the conduction-band bottom. The energy of so spread an electron depends on the cell. At its one k-point, the perfect crystal's lowest empty level lies 0.31 eV above the conduction-band bottom, and the electron gains up to 0.27 eV by exchange with itself."]}, "run_times": {"this_property": ["Our DFT code, r²SCAN DFPT permittivity and Born charges with their ground state (25 atoms, 50 k-points, further k-points of its own for the field's response): 33 s on 16 vCPUs (AMD EPYC).", "Our DFT code, RPA@r²SCAN dielectric matrix at one q-point with its ground state (25 atoms, 4 k-points, 1,261 empty bands, 150 eV screening cutoff): 28 s on 16 vCPUs (AMD EPYC).", "Our DFT code, DD-RSH-CAM single point (25 atoms, 36 k-points): 1.9 min on 16 vCPUs (Intel Xeon).", "Our DFT code, DD-RSH-CAM's screened stand-in single point with band energies (25 atoms, 36 k-points, bands at 2 k-points): 2.4 min on 16 vCPUs (Intel Xeon).", "Our DFT code, r²SCAN single point (25 atoms, 32 k-points): 8 s on 4 vCPUs (AMD EPYC).", "Our DFT code, HSE06 single point with band energies (25 atoms, 36 k-points, bands at 2 k-points): 91 s on 16 vCPUs (AMD EPYC).", "Our DFT code, r²SCAN single point with band energies (25 atoms, 98 k-points, bands at 4 k-points): 14 s on 4 vCPUs (AMD EPYC).", "Our DFT code, r²SCAN DFPT Γ-point phonons, permittivity and Born charges with their ground state (25 atoms, 50 k-points, further k-points of its own for the field's response): 89 s on 16 vCPUs (AMD EPYC).", "pydefect, finite-size charge corrections, 9 runs: 2 to 4 s each on 4 vCPUs, summing to 28 s.", "Its runs, timed or not, include those on the perfect crystal, and the semilocal search for the defect's structures."]}}